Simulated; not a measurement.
{"formula": "CuTi3Sn2(PO4)6", "space_group": "P1", "property": "magnetic ground state among collinear orders", "method": {"name": "r²SCAN+U (U = 3 eV on Cu and 1.4 eV on Ti)", "program": "dft", "known_error": "It can choose the wrong order, or give one to a crystal that really has none, and on three antiferromagnets of divalent Cu in our tests, r²SCAN with a U made the strongest coupling 1.3 to 1.9 times the measured one. Its competing phases and elements may have used any of our builds. Put on one zero, their energies agreed within 0.13 meV per atom in nine of ten, but about one magnetic run in fifty ended in another state."}, "notes": ["The moments are spins alone, and a site's is that within a sphere whose radius is about 0.4 of its atom's shortest bond.", "A label such as O5 counts that element's sites, in the structure's order.", "The values with spin–orbit coupling rest on a further run, with no atom moved and the spins started along c. All the others leave it out.", "In our tests on ten oxides and oxychlorides of divalent Cu, the gap in r²SCAN with a U missed measured ones by 0.4 eV on average, and was from 1.0 too narrow to 0.4 too wide.", "With a U, an order of the d orbitals can distort a crystal far more than it really does."], "caution": "Some of these results are doubtful; see the notes after them.", "values": {"magnetic_order": "ferromagnetic", "kind_of_order_is_decided_in_this_method": false, "net_moment_μB_per_formula_unit": 1.0, "magnetisation_T": 0.025, "site_moments_μB": {"Cu": 0.78, "O5": 0.05, "O21": 0.03}, "with_spin_orbit": {"sizes_of_spin_moments_μB": {"Cu": 0.78}, "net_spin_moment_μB_per_formula_unit": 1.0}, "without_it_on_the_same_k_points": {"sizes_of_spin_moments_μB": {"Cu": 0.78}, "net_spin_moment_μB_per_formula_unit": 1.0}}, "structure": {"cell": {"a": 8.285, "b": 8.363, "c": 9.07, "alpha": 62.94, "beta": 63.93, "gamma": 60.31}, "sites": [["Cu", "1a", 0, 0, 0], ["Ti", "1a", 0.3226, 0.3027, 0.0756], ["Ti", "1a", 0.5307, 0.5109, 0.4565], ["Ti", "1a", 0.8342, 0.8108, 0.55], ["Sn", "1a", 0.1449, 0.1272, 0.6002], ["Sn", "1a", 0.7069, 0.6666, 0.9677], ["P", "1a", 0.1428, 0.412, 0.7642], ["P", "1a", 0.2124, 0.9062, 0.2623], ["P", "1a", 0.4351, 0.686, 0.7648], ["P", "1a", 0.6388, 0.2032, 0.2631], ["P", "1a", 0.7058, 0.1168, 0.7746], ["P", "1a", 0.9265, 0.616, 0.2589], ["O", "1a", 0.0458, 0.8855, 0.4343], ["O", "1a", 0.1314, 0.4671, 0.2147], ["O", "1a", 0.1554, 0.4154, 0.925], ["O", "1a", 0.1569, 0.2131, 0.7846], ["O", "1a", 0.187, 0.8722, 0.1251], ["O", "1a", 0.2128, 0.1077, 0.2108], ["O", "1a", 0.2354, 0.8505, 0.7846], ["O", "1a", 0.29, 0.4751, 0.6016], ["O", "1a", 0.4026, 0.7551, 0.3049], ["O", "1a", 0.4368, 0.5062, 0.9202], ["O", "1a", 0.4913, 0.1909, 0.2138], ["O", "1a", 0.497, 0.6499, 0.5944], ["O", "1a", 0.5267, 0.1342, 0.9271], ["O", "1a", 0.5442, 0.3849, 0.3177], ["O", "1a", 0.5879, 0.7546, 0.749], ["O", "1a", 0.6703, 0.0267, 0.4295], ["O", "1a", 0.6703, 0.2683, 0.606], ["O", "1a", 0.7793, 0.9159, 0.7507], ["O", "1a", 0.7806, 0.5227, 0.3169], ["O", "1a", 0.8226, 0.2041, 0.1206], ["O", "1a", 0.8718, 0.1254, 0.8057], ["O", "1a", 0.8839, 0.7964, 0.1096], ["O", "1a", 0.9074, 0.6562, 0.4199], ["O", "1a", 0.9393, 0.565, 0.7428]], "relaxed_in": "r²SCAN+U (U = 3 eV on Cu and 1.4 eV on Ti)", "starting_structure": "a calculated one from the Alexandria database"}, "ground_state": {"method": "r²SCAN+U", "program": "dft", "energy_above_hull_meV_per_atom": 39}, "notes_on_the_results": {"notes": ["The crystal's relaxation began in space group R3 with 36 atoms in the primitive cell, and didn't keep that symmetry.", "The lowest calculated mixture of competing phases rests on the fitted energy of Cu, with which that metal's compounds are usually off by 0.1 eV for each of its atoms, and seldom by over 0.3. Alloys and other metal-rich compounds of Cu are left out in r²SCAN+U, and one of them might lower the mixture.", "The magnetic order is undecided, since the lowest states are too close to rank with confidence. One of them has opposed spins and no net moment, and the values are for another. The spins lie 8.3 Å or more apart and hardly couple, so they would be paramagnetic at all but the lowest temperatures.", "This is the lowest state found from nine collinear starts. With the full k-points, and relaxed only where that promised a gain, the best other state, in which the share of Cu–Cu pairs that are opposed is none at 8.29 Å, all at 8.36 Å and none at 9.07 Å, lies within 0.1 meV per Cu of it. The gap depends on the order: in r²SCAN+U and on the same k-points, another state, with opposed spins and no net moment, has a gap that is 0.05 eV wider.", "The electrons with a U may settle in several states, and this is the lowest that a search found in this cell. The orbitals with a U have less symmetry than the starting structure, and the atoms were free to follow. A run that starts from free atoms' orbitals, with high parallel spins, ends instead in a metal. That lies 13 meV per atom above the lowest state that a search of the orbitals finds, with both on a starting guess that a learned potential had relaxed and DFT hadn't."]}}